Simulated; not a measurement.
{"formula": "Zr2Nb2Pt", "space_group": "I4/mmm", "property": "Bader charges", "method": {"name": "r²SCAN, with Bader's analysis of the density", "program": "our DFT code", "known_error": "In our tests on over 100 crystals, our DFT code's and VASP's mean charges of an element differed by 0.01 e in the median, and by about 0.3 e at most, in perchlorates, where our DFT code's match a calculation with all the electrons."}, "notes": ["A Bader charge is not an oxidation state: in a salt it's usually smaller, and in an alloy it also counts how the atoms share the space.", "Our own script averages the atoms' charges, and gives any maximum of the density on a bond between two like atoms of a non-metal or metalloid to those atoms.", "Electrons between the atoms, as in an electride, count as an atom's unless the density has a maximum there.", "The values leave out spin–orbit coupling."], "values": {"mean_charges_e": {"Zr": 1.22, "Nb": -0.3, "Pt": -1.84}, "mean_basin_volumes_Å3": {"Zr": 15.2, "Nb": 19.9, "Pt": 25.0}}, "structure": {"cell": {"a": 3.382, "c": 16.636}, "sites": [["Zr", "4e", 0, 0, 0.4018], ["Nb", "4e", 0, 0, 0.2052], ["Pt", "2a", 0, 0, 0]], "relaxed_in": "r²SCAN", "starting_structure": "a calculated one, made by putting other elements into a structure from the Materials Project or the Crystallography Open Database and relaxing it with the learned potential PET-OMat"}, "ground_state": {"method": "r²SCAN", "program": "our DFT code", "energy_above_hull_meV_per_atom": 12, "magnetic_order": "none"}, "run_times": {"this_property": ["Our DFT code, r²SCAN single point with Bader charges (5 atoms, 1,125 k-points): 14 s on 4 vCPUs (AMD EPYC)."]}}